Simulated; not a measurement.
{"formula": "NaTl(SeO4)2", "space_group": "C2/m", "property": "electric field gradients and quadrupole couplings", "method": {"name": "r²SCAN", "program": "dft", "known_error": "In our tests on 74 crystals, 83 quadrupole couplings of various elements lay typically 10% from the measured ones, and within 25% four times in five, though small ones can be far off."}, "notes": ["The gradients are for atoms at rest. Vzz is the tensor's principal value of largest size. A coupling is the size of eQVzz/h, for the isotope's tabulated quadrupole moment Q (Stone, IAEA, INDC(NDS)-0833, 2021). A site's number counts its element's sites in the structure's order.", "Spin–orbit coupling is left out, which can move the gradients at and beside Tl. In our tests it moved some heavy elements' by next to nothing, and Bi's in Bi₂Se₃ by over half.", "We haven't compared a gradient at Tl with measurement, so the known error doesn't cover it.", "The remaining notes are on the crystal's structure and ground state.", "The gap in r²SCAN is typically 20 to 30% too narrow, by our tests."], "structure": {"cell": {"a": 8.457, "b": 5.654, "c": 7.384, "beta": 91.17}, "sites": [["Na", "2a", 0, 0, 0], ["Tl", "2c", 0, 0, 0.5], ["Se", "4i", 0.3634, 0, 0.7359], ["O", "4i", 0.2614, 0, 0.5412], ["O", "4i", 0.2637, 0, 0.9183], ["O", "8j", 0.0205, 0.2613, 0.2677]], "relaxed_in": "r²SCAN", "starting_structure": "a guess, made by putting other elements into another crystal's structure, and relaxing or resizing it with learned potentials"}, "values": {"sites": {"Na": {"Vzz_1e21_V_per_m2": -0.95, "asymmetry": 0.4, "Vzz_axis": "at 21° to its shortest bond (to O)", "isotope": "23Na", "quadrupole_coupling_size_MHz": 2.39, "highest_NQR_line_MHz": 1.22}, "Tl": {"Vzz_1e21_V_per_m2": -5.19, "asymmetry": 0.63}, "Se": {"Vzz_1e21_V_per_m2": -5.96, "asymmetry": 0.28}, "O1": {"Vzz_1e21_V_per_m2": 17.3, "asymmetry": 0.49, "isotope": "17O", "quadrupole_coupling_size_MHz": 10.7, "highest_NQR_line_MHz": 3.09}, "O2": {"Vzz_1e21_V_per_m2": 18.3, "asymmetry": 0.14, "isotope": "17O", "quadrupole_coupling_size_MHz": 11.3, "highest_NQR_line_MHz": 3.38}, "O3": {"Vzz_1e21_V_per_m2": 17.1, "asymmetry": 0.39, "isotope": "17O", "quadrupole_coupling_size_MHz": 10.6, "highest_NQR_line_MHz": 3.08}}}, "ground_state": {"method": "r²SCAN", "program": "dft", "energy_above_hull_meV_per_atom": 0, "magnetic_order": "none"}, "run_times": {"this_property": ["r²SCAN single point with electric field gradients (12 atoms, 240 k-points): 24 s on 4 vCPUs (Intel Xeon)."]}}